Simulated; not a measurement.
{"formula": "RuGa3", "space_group": "P4_2/mnm", "property": "point defect", "of": {"defect": "Sn on Ga's site", "site": ["Ga", "8j", 0.3455, 0.3455, 0.2655]}, "method": {"name": "HSE06 supercell at one k-point, with the atoms held where r²SCAN left them after a search in PBEsol, and corrected for its size", "program": "VASP 6.6.1, with our DFT code for the band gap and the permittivities, our DFT code for the step to the valence-band top, and pydefect 0.10.1 for the correction", "known_error": "Twenty donors' levels were 0.13 eV from measured ones on average, but the eight deeper than 0.1 eV were 0.3 off and the worst 1.2. Any check of this hybrid's levels against measurement, here or in the notes, used r²SCAN's step from the supercell's highest filled level to the valence-band top. None was repeated with the hybrid's own step, which is used here. That step is calculated in our DFT code, and is taken to be the same in VASP."}, "notes": ["Charges from +1 to −1 were calculated, in a supercell of 64 atoms whose images lie 11.3 Å apart. There, at one mean-value k-point, away from Γ, VASP relaxed twelve defect structures with PBEsol, and then, with r²SCAN, the best at each charge that the defect held. A relaxation stops, often at its first step in the second functional, once it is predicted to gain under 4 meV more in the first or 8 meV in the second, and that gain is counted. One that runs out of steps may have up to 50 meV left. The size correction (after Kumagai and Oba) uses a static permittivity of 31 to 40 by axis. Of two sites it is on the one that is lowest at a charge of +1, by 0.26 eV in PBEsol. Its other charges were started only there, and on another site its levels may differ.", "Only the nearest neighbours are listed, so longer bonds may be left out.", "The remaining notes are on the crystal's structure and ground state.", "In an intermetallic compound, boride, carbide or silicide of a transition metal, the gap in r²SCAN can be too wide as well as too narrow."], "caution": "Some of these results are doubtful; see the notes after them.", "values": {"host_band_gap_eV": 0.8, "stable_charges": [1, 0, -1], "transition_levels": [{"charges": "+1/0", "above_valence_band_eV": 0.63, "below_conduction_band_eV": 0.17}, {"charges": "0/-1", "above_valence_band_eV": 0.7, "below_conduction_band_eV": 0.1}]}, "structure": {"cell": {"a": 6.461, "c": 6.727}, "sites": [["Ru", "4f", 0.1598, 0.1598, 0], ["Ga", "4c", 0, 0.5, 0], ["Ga", "8j", 0.3455, 0.3455, 0.2655]], "relaxed_in": "r²SCAN", "starting_structure": "a measured one from the Crystallography Open Database"}, "ground_state": {"method": "r²SCAN", "program": "our DFT code", "energy_above_hull_meV_per_atom": 0, "magnetic_order": "none"}, "notes_on_the_results": {"notes": ["VASP then ran HSE06 on three of the defect's structures and on the perfect cell, with the atoms held. Those are the states that were stable in r²SCAN or might become so, and the hybrid hasn't tested any other charge. The valence-band top is the perfect cell's highest level, moved by HSE06's own step from its k-point to the true top, and the gap of 0.8 eV is HSE06's by our DFT code. The step from the perfect cell's highest filled level to the valence-band top is 0.24 eV, by two HSE06 runs in our DFT code on r²SCAN's structures: the perfect supercell at its one k-point, and the crystal's own cell on a k-mesh. Having only one k-point shifts that level, usually downwards through the exact exchange, and counting the step from it cancels that error.", "As the Fermi level rises through the gap, the defect's charge goes from +1 to 0, then −1. (+1/0) lies 0.63 eV above the valence-band top and 0.17 eV below the conduction-band bottom. (0/−1) lies 0.70 eV above the valence-band top and 0.10 eV below the conduction-band bottom.", "At a charge of +1, it has 3 Ru at 2.52 to 2.62 Å and 3 Ga at 2.92 to 3.01 Å, where Ga had 3 Ru at 2.46 to 2.57 Å and 3 Ga at 2.82 to 2.91 Å. At a charge of 0, with one unpaired electron and 74% of the atoms' spin on four Ru and one Sn, it has 3 Ru at 2.55 to 2.65 Å and 4 Ga at 2.83 to 3.09 Å, where Ga had 3 Ru at 2.46 to 2.57 Å and 4 Ga at 2.82 to 3.03 Å. At a charge of −1, it has 3 Ru at 2.61 to 2.76 Å and 4 Ga at 2.68 to 3.10 Å, where Ga had 3 Ru at 2.46 to 2.57 Å and 5 Ga at 2.82 to 3.03 Å (of which 2 Ga are now 3.21 Å away), and lies 0.6 Å off the site.", "The charge 0 is stable by only 0.03 eV, which is within this method's error, so it may not be stable at all. The level (0/−1) lies so near the conduction-band bottom that the charge −1 may not be stable."]}, "run_times": {"this_property": ["Our DFT code, r²SCAN single point (16 atoms, 36 k-points): 17 s on 4 vCPUs (Intel Xeon).", "Our DFT code, HSE06 single point with band energies (16 atoms, 54 k-points, bands at 5 k-points): 3.5 min on 16 vCPUs (Intel Xeon).", "Our DFT code, r²SCAN single point with band energies (16 atoms, 5×5×5 k-mesh, bands at 4 k-points): 21 s on 4 vCPUs (Intel Xeon Platinum 8259CL).", "Our DFT code, r²SCAN DFPT Γ-point phonons, permittivity and Born charges with their ground state (16 atoms, 5×5×5 k-mesh, further k-points of its own for the field's response): 2.9 min on 16 vCPUs (AMD EPYC).", "pydefect, finite-size charge corrections, 13 runs: 2 to 3 s each on 4 vCPUs, summing to 35 s.", "Our DFT code, HSE06 single point of the perfect supercell for the step to the valence-band top (64 atoms, 1 k-point): 38 s on 16 vCPUs (Intel Xeon).", "Our DFT code, HSE06 single point with band edges for the step to the valence-band top (16 atoms, 64 k-points): 87 s on 16 vCPUs (Intel Xeon).", "Its runs, timed or not, include those on the perfect crystal, and the semilocal search for the defect's structures."]}}